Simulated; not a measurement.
{"fragment": "WF", "formula": "WF", "covered_by": "F*, 18 in the cell, or 14.5 a nm²", "face": "tetragonal WSi₂(112)", "about": "Part of a network of reactions for the thermal atomic layer deposition of WSi2 on itself. The slab was cut from the crystal at rev-vdW-DF2's lattice (a = 3.226, c = 7.858 Å), and is 8.4 Å thick, with its lowest 57% of atoms held and Si outermost. In rev-vdW-DF2 it had the lowest surface energy of 19 endings of 9 low-index faces that aren't polar, each in its smallest cell, at chemical potentials midway between those of the film's equilibria with its two neighbouring solids. In rev-vdW-DF2's tests of this slab with Cl, CO and an adatom, a finer k-mesh than the energies' moved an energy of adsorption by up to 0.005 eV (0.3%), a wider cell (where the site was the same) by 0.04 eV (2.4%), and more held layers by 0.09 eV (5.5%), where the percentages are of those energies' mean size. Its outer atoms shift off their symmetric places, in patterns that lie within 0.02 eV a cell of one another. The film is taken to be this form of the crystal, though it may grow in another, or be amorphous.", "method": "Plane-wave PAW DFT in our DFT code. rev-vdW-DF2 made the structures and vibrations, from starts that learned potentials proposed, and r²SCAN+rVV10, optB88-vdW and RPBE are single points on those structures. optB88-vdW is close kin to rev-vdW-DF2, so their agreement shows little. RPBE has no dispersion, so it binds large fragments too weakly, to the slab and to each other. A star marks what is adsorbed. Energies are electronic, with no zero-point energy unless they say so. PET-MAD ran with D3 dispersion. The slab is W24Si60, with its lowest 48 atoms held, in a cell of 1.24 nm² by 25 Å, with a dipole correction. Its k-mesh is 2×2 shifted for structures and 3×3 for energies, which are extrapolated from a Gaussian smearing of 0.2 eV. Each energy had a search for lower electronic states. rev-vdW-DF2's also tested for a magnet, and the other methods have spin only where it found one. In a bond or a structure the slab's atoms are marked (s) and the layer's (l), and z is from the slab's highest atom under the layer alone. Atoms count as bonded within 1.22 times the sum of their covalent radii plus 0.1 Å, and hollows of different stacking aren't told apart. Wavenumbers are with the slab held still, so by the reduced mass the stretch of a bond to one of its atoms is too low, by up to about half where that atom is much the lighter. The layer is held still too, so the stretch of a heavy atom's bond to one of its light atoms can be several times too low. The layer's copies are spectators, and whatever the equation names is added to them. Every structure has that same count, which stay whole on the slab but are arranged anew, and its energy is taken against the layer alone, as its own search arranged it, which needn't be the lowest way. What is added can squeeze the spectators into the rest of a small cell, which can cost more than on a wide face at this coverage. Only a metal atom that is added, bare or in a complex, may bond to spectators, and not if one of its ligands is their like. Any other bond to one counts as another species, and so as another step. Whether such a layer would form, or last at a process's temperature, isn't tested here.", "the_layer_alone_in_rev-vdW-DF2": {"copies_by_their_bonds": {"F to 1 Si": 12, "F to 1 Si and 1 W": 4, "F to 2 Si": 2}, "it_rebuilds_the_face": "It moves atoms of the slab by up to about 1.5 Å."}, "known_errors": ["Against 9 binding energies of H, O and small molecules on Ru, Rh and Ir, derived from measurements, the mean absolute error was 0.33 eV (29% of the mean size) in rev-vdW-DF2, 0.49 (43%) in r²SCAN+rVV10, 0.33 (29%) in optB88-vdW and 0.29 (25%) in RPBE. In rev-vdW-DF2, all of them were too strong. RPBE's error is mostly that of NH₃ and two alkanes, which it binds too weakly or not at all. In rev-vdW-DF2, 7 differences between them of over 0.2 eV (0.61 on average) were 25% off, and 100% had the right sign. So rev-vdW-DF2 missed our pass mark (0.2 eV and 25%, with differences under 50% off and 85% right in sign). Trends between faces are barely tested. No measured case had a halogen, a precursor or a large ligand, or was on Mo or a compound.", "In all 26 whole reactions that were checked against tabulated enthalpies (of metal halides, carbonyls and RuO₄), all four methods put the way from the gaseous precursor to the film too far uphill, by a mean 1.6 to 1.9 eV a molecule (47% to 57% of the mean size). Their spread doesn't show this error, and how it's shared among the steps is unknown.", "That check is of clean faces. Among spectators only two values were checked, water's binding among O on Ru and CO's barrier to burning among O on Rh (with 0.44 of a layer, against the measured 0.5), and the mean absolute error was 0.18 eV (20% of the mean size) in rev-vdW-DF2, 0.33 (37%) in r²SCAN+rVV10, 0.18 (21%) in optB88-vdW and 0.27 (30%) in RPBE. These are too few for a pass.", "A lower arrangement may exist. A fragment that is no step's reactant has seldom had such a start.", "Of 161 random states and tops on covered faces, a search twice as long from another seed found one lower by over 0.1 eV for 29 (18%), by 1.12 eV at most, and only a higher one for 25. It found one for 1 of the 2 that had none.", "In 14 random cases with no spin in the narrower cells, VASP's r²SCAN+rVV10 gave the saddles' heights over their two ends within 0.008 eV of this program's on average (1.0% of their mean size), and 0.04 eV at worst."], "search": "The learned potential PET-MAD relaxed 118 starts, and then 64 changes to the lowest. Some were set aside, as a spectator rose out of contact with the slab (33 starts); it bonded to a spectator (28 starts); one of the slab's atoms left its site (26 starts). Another learned potential relaxed the lowest again. DFT relaxed 5 of the proposed structures.", "reaction": "W(solid) + HF(g) → WF* + 0.5 H2(g)", "its_energy_eV": {"covered": {"rev-vdW-DF2": 0.33, "r²SCAN+rVV10": 0.16, "optB88-vdW": 0.2, "RPBE": 0.67, "range": "0.51 eV, 150% of their mean size (0.17 eV without RPBE)", "signs": "agree"}, "clean": {"rev-vdW-DF2": -0.8, "r²SCAN+rVV10": -0.91, "optB88-vdW": -0.88, "RPBE": -0.83}}, "rise_from_the_clean_face_eV": {"rev-vdW-DF2": 1.14, "r²SCAN+rVV10": 1.08, "optB88-vdW": 1.08, "RPBE": 1.5, "range": "0.42 eV, 35% of their mean size (0.06 eV without RPBE)", "signs": "agree"}, "in_rev-vdW-DF2": {"bonded": "W to 5 Si and 2 W", "bonded_on_the_clean_face": "W to 5 Si and 2 W", "bonds_to_the_slab_Å": {"W1–Si(s)": [2.42, 2.48, 2.48, 2.64, 2.77], "W1–W(s)": [3.19, 3.19]}, "own_bonds_Å": {"W1–F2": 1.84}, "bader_charge_e": 0.1, "bader_charges_e": {"W1": 0.66, "F2": -0.56}, "work_function_eV": {"the_layer_alone": 6.94, "with_it": 6.97}, "wavenumbers_cm-1": "97 102 142 150 171 680", "to_the_nearest_spectators_Å": ["W1–F(l) 3.05", "W1–F(l) 3.05", "W1–F(l) 3.26"], "structure_Å": "W1 0.00 0.00 -0.26; F2 0.20 0.20 1.56; Si(s) -0.07 -0.06 -2.90; W(s) -0.85 2.41 -2.17; W(s) 2.42 -0.82 -2.18; Si(s) -1.90 -1.90 -0.97; Si(s) 1.43 1.46 -1.56; Si(s) -2.35 0.55 -0.85; Si(s) 0.55 -2.34 -0.85; F(l) 0.90 -2.76 0.68; F(l) -2.76 0.87 0.69; F(l) 2.30 2.31 -0.42"}, "notes_on_the_results": {"doubts": ["WF*, with the layer, moves an atom of the slab by about 1.19 Å, so it doesn't simply lie on the face as that was cut.", "In rev-vdW-DF2 1 of 5 starts of WF* didn't stay as they were. The lowest of those moved an atom of the surface by 2.3 Å, 0.58 eV above the given state."]}, "run_times": ["a search for a fragment's layers with the learned potential PET-MAD (113 atoms): 4,293 s on 16 vCPUs (AMD EPYC).", "anneals by molecular dynamics, and relaxations with a learned potential, and not DFT (102 atoms): 101 s on one shared H100.", "relaxations with a learned potential, and not DFT, 2 runs (102 to 104 atoms): 1 to 2 s each on one shared H100.", "rev-vdW-DF2 relaxation of a slab in our DFT code, 10 runs (102 to 104 atoms): 96 to 463 s each on 16 vCPUs (AMD EPYC, Intel Xeon).", "rev-vdW-DF2 single point on a slab in our DFT code, with a search for lower electronic states, 5 runs (102 to 104 atoms): 17 to 476 s each on 16 vCPUs (AMD EPYC, Intel Xeon).", "a search for a fragment's poses with the learned potential PET-MAD (86 atoms): 208 s on 16 vCPUs (AMD EPYC).", "a search for a fragment's poses among spectators with the learned potential PET-MAD (104 atoms): 1,206 s on 16 vCPUs (AMD EPYC).", "r²SCAN+rVV10 single point on a slab in our DFT code, with a search for lower electronic states, 3 runs (102 to 104 atoms): 190 to 256 s each on 16 vCPUs (AMD EPYC, Intel Xeon).", "optB88-vdW single point on a slab in our DFT code, with a search for lower electronic states, 3 runs (102 to 104 atoms): 64 to 151 s each on 16 vCPUs (AMD EPYC, Intel Xeon).", "RPBE single point on a slab in our DFT code, with a search for lower electronic states, 3 runs (102 to 104 atoms): 33 to 89 s each on 16 vCPUs (AMD EPYC, Intel Xeon).", "rev-vdW-DF2 force constants of an adsorbate by finite differences in our DFT code (104 atoms): 159 s on 16 vCPUs (Intel Xeon)."]}